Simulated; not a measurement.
{"formula": "C12H15N5O8", "space_group": "P-1", "property": "band gap", "method": {"name": "HSE06, without phonons or spin–orbit coupling, but for the values that name the coupling", "program": "dft", "known_error": ""}, "notes": ["Coordinates of k are in the reciprocal axes of the conventional cell."], "structure": {"cell": {"a": 7.891, "b": 8.873, "c": 11.54, "alpha": 112.08, "beta": 98.83, "gamma": 104.2}, "sites": [["C", "2i", 0.0214, 0.3908, 0.1412], ["C", "2i", 0.0555, 0.608, 0.7537], ["C", "2i", 0.1044, 0.126, 0.4076], ["C", "2i", 0.1686, 0.9123, 0.9851], ["C", "2i", 0.1803, 0.7543, 0.7689], ["C", "2i", 0.2617, 0.3434, 0.8485], ["C", "2i", 0.2639, 0.9105, 0.3518], ["C", "2i", 0.2713, 0.766, 0.6661], ["C", "2i", 0.3575, 0.3311, 0.7513], ["C", "2i", 0.4235, 0.5194, 0.3417], ["C", "2i", 0.4273, 0.6546, 0.9577], ["C", "2i", 0.4749, 0.476, 0.7583], ["H", "2i", -0.0243, 0.034, 0.339], ["H", "2i", 0.0177, 0.2297, 0.9567], ["H", "2i", 0.0128, 0.4921, 0.6641], ["H", "2i", 0.1192, 0.2566, 0.4197], ["H", "2i", 0.1166, 0.1212, 0.5013], ["H", "2i", 0.1317, 0.8122, 0.2988], ["H", "2i", 0.2408, 0.5187, 0.0208], ["H", "2i", 0.2399, 0.0742, 0.2648], ["H", "2i", 0.3037, 0.9248, 0.4511], ["H", "2i", 0.3335, 1.01, 0.8903], ["H", "2i", 0.3391, 0.2059, 0.6763], ["H", "2i", 0.3246, 0.6352, 0.5076], ["H", "2i", 0.3644, 0.8766, 0.3019], ["H", "2i", 0.3742, 0.1737, 0.4148], ["H", "2i", 0.3966, 0.2608, 0.1368], ["O", "2i", 0.1346, 0.5169, 0.1432], ["O", "2i", 0.1473, 0.2198, 0.8489], ["O", "2i", 0.2192, 0.0448, 0.0878], ["O", "2i", 0.2418, 0.6173, 0.5701], ["O", "2i", 0.3327, 0.376, 0.3278], ["O", "2i", 0.3637, 0.9061, 0.6779], ["O", "2i", 0.4408, 0.6648, 0.4317], ["O", "2i", 0.4604, 0.7952, 0.0493], ["N", "2i", 0.0429, 0.764, 0.9688], ["N", "2i", 0.2327, 0.9032, 0.8801], ["N", "2i", 0.2539, 0.0774, 0.3562], ["N", "2i", 0.3051, 0.5069, 0.9473], ["N", "2i", 0.492, 0.3673, 0.1418]], "relaxed_in": "r²SCAN+rVV10", "starting_structure": "a measured one from the Crystallography Open Database"}, "values": {"band_gap_eV": 3.91, "gap_type": "indirect", "valence_top_at": "zone-boundary point k = (0, 0.5, 0)", "conduction_bottom_at": "zone-boundary point k = (0.5, 0, −0.5)", "least_direct_gap_eV": 3.98, "least_direct_gap_at": "zone-boundary point k = (0, 0.5, 0)", "band_gap_with_spin_orbit_eV": 3.91}, "ground_state": {"method": "r²SCAN+rVV10", "program": "dft", "energy_above_hull_meV_per_atom": 129, "band_gap_eV": 3.05, "magnetic_order": "none"}, "notes_on_the_results": {"notes": ["Spin–orbit coupling doesn't change the gap in r²SCAN on this structure, and so is taken not to change HSE06's."]}, "run_times": {"this_property": ["HSE06 single point with band energies (80 atoms, 12 k-points, bands at 7 k-points): 59 s on 32 vCPUs (Intel Xeon).", "r²SCAN single point, 2 runs (80 atoms): 31 s (18 k-points) and 49 s (72 k-points) on 16 vCPUs (Intel Xeon).", "r²SCAN single point with band energies, 3 runs (80 atoms, 18 k-points): from 21 s (bands at 15 k-points) to 54 s (bands at 83 k-points) on 16 vCPUs (Intel Xeon), summing to 1.7 min.", "r²SCAN+SOC single point with band energies (80 atoms, 18 k-points, with a search for the band edges over many further k-points): 2.2 min on 16 vCPUs (Intel Xeon).", "Together these used 1.9 vCPU-hours.", "Of these, the runs added for a study of the band edges with spin–orbit coupling (methods run: r²SCAN, r²SCAN+SOC) used 83 vCPU-minutes.", "A calculation may also rest on runs that weren't added for it."]}}